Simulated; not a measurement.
{"formula": "YMgInSe3", "space_group": "Cmcm", "property": "refractive index and optical absorption", "method": {"name": "r²SCAN+rVV10 by independent particles, moved to HSE06's gap, without excitons, local fields, phonons or spin–orbit coupling", "program": "dft", "known_error": "In our tests on 54 crystals with direct gaps over 1.2 eV, it missed the refractive index measured below the gap by 3% on average, while Abbe numbers were about a quarter too high, and absorption near the edge was often only half the measured."}, "notes": ["The onsets share the error of HSE06's gap. In our tests on 150 semiconductors to which it gave 1 to 4 eV, HSE06 missed the measured gap by 0.3 eV on average, and was up to about 1 eV too narrow in ionic ones.", "Coordinates of k are in the reciprocal axes of the conventional cell.", "The remaining notes are on the crystal's structure and ground state.", "The gap in r²SCAN+rVV10 is typically 20 to 30% too narrow, by our tests."], "values": {"refractive_index_at_long_wavelengths": 2.67, "electronic_permittivity": 7.15, "refractive_index_at_589_nm": 2.96, "refractive_index_at_589_nm_by_polarisation": {"along a": 2.97, "along b": 3.01, "along c": 2.89}, "birefringence_at_long_wavelengths": 0.062, "birefringence_at_589_nm": 0.122, "abbe_number": null, "onset_of_direct_absorption_at_1_per_μm_eV": 2.74, "onset_above_band_gap_eV": 0.51, "onset_of_direct_absorption_at_10_per_μm_eV": 3.2, "direct_absorption_at_589_nm_per_μm": 0, "efficiency_of_an_ideal_solar_cell_0.5_μm_thick_by_direct_absorption_percent": 9.2}, "structure": {"cell": {"a": 4.174, "b": 14.069, "c": 11.097}, "sites": [["Y", "4a", 0, 0, 0], ["Mg", "4c", 0, 0.4522, 0.25], ["In", "4c", 0, 0.7398, 0.25], ["Se", "4c", 0, 0.063, 0.25], ["Se", "8f", 0, 0.3659, 0.0519]], "relaxed_in": "r²SCAN+rVV10", "starting_structure": "a calculated one from the Open Quantum Materials Database"}, "ground_state": {"method": "r²SCAN+rVV10", "program": "dft", "energy_above_hull_meV_per_atom": 111, "magnetic_order": "none"}, "notes_on_the_results": {"notes": ["Every transition is moved up by 0.31 eV, which makes the least direct gap 2.30 eV, as in HSE06. The band gap in HSE06 is 2.23 eV, and without phonons nothing is absorbed between the two.", "The transition across r²SCAN+rVV10's least direct gap, at the zone-boundary point k = (0, 1, 0), is weak: its Kane energy 2|p|²/m is 0.42 eV, as a mean over polarisations (0.00 along a, 1.2 along b and 0.00 along c). The first transition at that point whose mean Kane energy is 1 eV or more lies 0.47 eV higher.", "Direct absorption that is under 1 per μm, but can still matter in a thick piece, begins at the least direct gap of 2.30 eV.", "Some polarisation reaches 1 per μm at 2.39 eV, and at 3.06 eV all of them do, a spread of 0.67 eV. By axis, it is first reached at 3.06 eV along a, 2.39 eV along b and 2.80 eV along c.", "Up to 9 eV, the mean ε₂, smoothed by 0.1 eV, has a peak of 14 at 4.6 eV.", "The mean index rises by 0.2843 from 656 to 486 nm, for an Abbe number of 6.9, which doesn't count, since the crystal absorbs at or near those wavelengths.", "Sunlight (AM1.5G) offers 10.2 mA/cm² above the band gap of 2.23 eV, of which a film 500 nm thick on a mirror, with no reflection at its front, absorbs 5.3 by direct transitions. With only the radiative loss of a perfect absorber with that gap, a film's efficiency would be 9.2%."]}, "run_times": {"this_property": ["HSE06 single point (12 atoms, 48 k-points): 23 s on 16 vCPUs (AMD EPYC).", "r²SCAN+rVV10 single point with independent-particle optics (12 atoms, 81 k-points, 151 bands, k·p interpolation between the k-points): 1.7 min on 4 vCPUs (AMD EPYC).", "r²SCAN+rVV10 single point with independent-particle optics (12 atoms, 81 k-points, 1 k-point for the optics, 32 empty bands): 36 s on 4 vCPUs (AMD EPYC).", "Together these used 15 vCPU-minutes."]}}